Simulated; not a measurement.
{"reaction": "[Ir(OH)₅(H₂O)]⁻ + H⁺ + e⁻ ⇌ [Ir(OH)₄(H₂O)₂]⁻", "what": "Reduction of Ir(IV) with only water's ligands, at a net charge of −1, to Ir(III), with a proton for each electron", "about": "An equilibrium in water at 25 °C and infinite dilution, of the sort that decides what wet etches, cleans and polishes dissolve and keep in solution. A complex here has one central atom, and is given in its lowest form found, with whatever number of bound waters that has. Ions and ligands are crossed to fill series, so many of these species would really precipitate, polymerise or react further, or form too slowly to be seen, and none of that is considered.", "series": ["Reduction of M(IV) with only water's ligands, at a net charge of −1, to M(III), with a proton for each electron", "Reduction of Ir(IV) with only water's ligands, at a net charge of q, to Ir(III), with a proton for each electron"], "method": {"solvent": "There are two models of the water, both inside a continuum. The fuller one gives each solute 12 explicit outer waters, beyond any that are bound to its centre. The other has no outer waters. The continuum has no hydrogen bonds, and hydrates small or highly charged ions too weakly, so without outer waters a reaction that neutralises charge is often too favourable by many powers of ten.", "structures": "The learned potential OrbMol-v2, with a cheap continuum and corrections from DFT, searched the number of bound waters, the donors, the protons' places, the shape and the conformation. The lowest forms were then relaxed in B3LYP-D4 by PySCF, in C-PCM water with SMD's radii, with def2-SVP on H to F, def2-TZVP on heavier atoms (less the main groups' f functions), and diffuse functions on N, chalcogens and halogens. They were ranked by their free energy in ωB97M-V, the main method, less 8 kJ/mol for each bound water, which is our estimate of its gain from outer waters. The lowest was given outer waters, as were any close second and any likely form with one or two more bound waters, which may last only among outer ones. The lowest of those was then taken, by that method and the potential's vibrations, or by DFT's own where those were in doubt. It's used in every method. The model with no outer waters uses the form from which that cluster was begun, which needn't be its own lowest. Except under its clusters, a species is described below as it is with no outer waters.", "outer_waters": "The learned potential searched about 250 arrangements of the outer waters on that form, and B3LYP-D4 relaxed the whole of the likeliest cluster in which the solute keeps its protons and ligands. Its vibrations are from one-sided differences of DFT's forces, less the potential's estimate of their anharmonic error. A solute X has the chemical potential of X(H₂O)₁₂, less that of (H₂O)₁₂ at a twelfth of the liquid's concentration. One minimum so stands for the liquid's many arrangements. Bound waters may come off as it relaxes, which leaves more than 12 outer ones, and those further ones are subtracted at water's own chemical potential. The solute's conformation isn't searched again among the waters, so it may keep an inner hydrogen bond that they would really open. A free ligand, or an ion with only water's ligands, usually has the mean of two or three independent searches. Any CCSD(T) value with outer waters is ωB97M-V's, plus what CCSD(T) changes in the reaction without them, in which each proton is for this counted as H₃O⁺ less H₂O. There is none if a species has another form among the waters.", "free_energies": "All methods share the terms for nuclear motion: a rigid rotor with B3LYP-D4's unscaled harmonic vibrations, from differences of its forces, with Grimme's free-rotor entropy for modes under about 100 cm⁻¹. Small imaginary wavenumbers, which waters' nearly free turns often give, count as real. The terms include the spin's multiplicity and the symmetry number, which for a complex and its clusters is that of its donors on the nearest ideal polyhedron, halved if it's chiral and its ligand isn't. A linear complex has the whole molecule's, if that is larger. Other forms, conformers and orbital degeneracy aren't counted. Solutes are at 1 mol/L, and water is the pure liquid.", "stand_ins": "So it searched again, with a closed-shell element standing in for the centre, for the forms and outer waters of [Ir(OH)₅(H₂O)]⁻, and for the forms and outer waters of [Ir(OH)₄(H₂O)₂]⁻. DFT relaxed both results with the real element, and the second was taken if it was clearly lower or a new form.", "energies": "Final energies are single points by PySCF, in the def2-TZVPD basis with density fitting, in SMD's continuum of water at 25 °C, with SMD18's radii for Br and I and at least 2 Å for each metal. Elements past Kr have def2's scalar-relativistic core potentials, and there is no other relativity, no spin–orbit coupling and no counterpoise correction. The second continuum is C-PCM, with 1.2 times the van der Waals radii (1.32 Å for H, and at least 2.4 Å for metals) and no surface tensions. The values in a vacuum are on the same structures. There most ions with two or more negative charges don't bind their last electrons, which only the basis holds in. Open shells are unrestricted. Several fillings of the centre's open shell were tried where its levels lie close.", "water": "With outer waters, a water molecule's chemical potential is the step from (H₂O)₁₂ to (H₂O)₁₃, by the means of about 16 searches of each. Without them, it's that of one molecule in the continuum, at 55.34 mol/L.", "electrons": "The electron is at the standard hydrogen electrode, with H₂ gas at 1 bar calculated in the same method.", "properties": "Charges, spins and Wiberg's bond orders are of ωB97M-V's orbitals in SMD, in intrinsic atomic orbitals that are built on the free atoms' Hartree–Fock orbitals. The frontier levels are that calculation's too, where the lowest empty one is often a diffuse state, and the dipole is about the centre of mass.", "tests": "Of 464 species that were searched again with twice the starts, 13 came out over 14 kJ/mol lower with outer waters, which is 2.5 powers of ten in a constant, and 13 as much higher. The largest fall was 25 kJ/mol. Of 925 searches of outer waters on ions that had several, 1 ended over 25 kJ/mol above their middle one, or the lower of two. Such a stray is left out, but wouldn't be noticed in a complex with a ligand, which nearly always has only one. In 189 reactions with no outer waters, ωB97M-V/def2-QZVPPD was 2.9 kJ/mol from the main method on average (4.2% of their free energies' mean size). In 189 reactions with no outer waters, ωB97M-V by Psi4 was 0.9 kJ/mol from the main method on average (1.3% of their free energies' mean size).", "runs": "The runs below include those on rival forms, whose warnings needn't apply to the forms that are used."}, "results": [{"model": "with 12 outer waters", "equation": "[Ir(OH)₅(H₂O)]⁻ + H⁺ + e⁻ ⇌ [Ir(OH)₄(H₂O)₂]⁻", "known_error": "Against 76 potentials that were measured, or follow from measured constants, ωB97M-V's values with 12 outer waters were 0.20 V off on average (34% of their mean size), with a mean error of +0.12. The other methods' average misses were: PBE0-D3(BJ) 0.19, r²SCAN-D4 0.31, CCSD(T) 0.08 (on 12). Between like-charged cases that differ only in the ion or the ligand, the 104 changes were off by 35% of their measured mean size, and 96% of the 83 of 0.2 V or more had the right sign. Within one oxidation state, the 46 changes were off by 14% of their measured mean size, and 100% of the 35 of 0.2 V or more had the right sign. The check of ωB97M-V, whose marks were 0.3 V, 50% and 85%, was passed. For the 6 with this case's charges, the mean error was +0.17, with a standard deviation of 0.39. For the 47 with only water's ligands, the mean error was +0.14, with a standard deviation of 0.27. Too few have this ion to give an error for those.", "scatter": "Independent searches of one solute's outer waters scatter by about 6 kJ/mol, which here is a standard deviation of about 0.05 in the value.", "standard potential against the hydrogen electrode, in V": {"ωB97M-V": 0.82, "PBE0-D3(BJ)": 0.63, "r²SCAN-D4": 0.31}, "agreement": "The 3 methods agree in sign, and span 0.51, or 62% of ωB97M-V's value. They share the structures and the model of the water, whose errors aren't in that spread."}, {"model": "with no outer waters", "equation": "[Ir(OH)₅(H₂O)]⁻ + H⁺ + e⁻ ⇌ [Ir(OH)₄(H₂O)₂]⁻", "known_error": "Against 76 potentials that were measured, or follow from measured constants, ωB97M-V's values with no outer waters were 0.47 V off on average (83% of their mean size), with a mean error of +0.43. The other methods' average misses were: PBE0-D3(BJ) 0.36, r²SCAN-D4 0.27, LC-ωPBE-D3(BJ) 0.44, CCSD(T) 0.29 (on 12). Between like-charged cases that differ only in the ion or the ligand, the 104 changes were off by 29% of their measured mean size, and 99% of the 83 of 0.2 V or more had the right sign. Within one oxidation state, the 46 changes were off by 18% of their measured mean size, and 100% of the 35 of 0.2 V or more had the right sign. The check of ωB97M-V, whose marks were 0.3 V, 50% and 85%, was missed. For the 6 with this case's charges, the mean error was +0.29, with a standard deviation of 0.45. For the 47 with only water's ligands, the mean error was +0.43, with a standard deviation of 0.37. Too few have this ion to give an error for those.", "standard potential against the hydrogen electrode, in V": {"ωB97M-V": 0.42, "PBE0-D3(BJ)": 0.15, "r²SCAN-D4": -0.18, "LC-ωPBE-D3(BJ)": 0.26}, "agreement": "The 4 methods differ in sign, and span 0.60, or 143% of ωB97M-V's value. They share the structures and the model of the water, whose errors aren't in that spread.", "in_another_continuum": {"ωB97M-V in C-PCM": 0.35}}], "change_per_unit_of_pH_V": -0.059, "free_energy's_parts_kJ_per_mol, with H₂ as the reductant": {"ωB97M-V energy in a vacuum": -54.9, "ωB97M-V SMD solvation": -8.6, "B3LYP-D4 nuclear motion, with spin and symmetry": 23.1, "total with no outer waters": -40.4, "ωB97M-V change to the model with outer waters": -38.4, "total with 12 outer waters": -78.8}, "species": [{"species": "[Ir(OH)₅(H₂O)]⁻", "spin": "doublet", "spins_tried": ["doublet"], "ωB97M-V_⟨S²⟩": 0.753, "coordination_number": 6, "shape": "octahedral", "opposite_each_other": ["H₂O and OH", "OH and OH", "OH and OH"], "bonds_to_the_centre": [{"donor": "OH", "B3LYP-D4_lengths_Å": [1.993, 1.993, 1.994, 1.996, 2.003], "ωB97M-V_bond_orders": [0.56, 0.56, 0.55, 0.55, 0.56]}, {"donor": "H₂O", "B3LYP-D4_lengths_Å": [2.142], "ωB97M-V_bond_orders": [0.27]}], "ωB97M-V_charges_e": {"Ir": 1.68, "H₂O": 0.19, "OH, on average": -0.57}, "ωB97M-V_spin_on_the_centre": 0.76, "most_positive_proton": {"on": "O", "ωB97M-V_charge_e": 0.441, "B3LYP-D4_bond_length_Å": 0.974}, "ωB97M-V_levels_eV": {"highest filled": -8.639, "lowest empty": -0.444}, "ωB97M-V_dipole_D": 3.96, "ωB97M-V_SMD_solvation_energy_kJ_per_mol": -371.5, "B3LYP-D4_zero_point_energy_kJ_per_mol": 241.7, "symmetry_number": 4, "searched": {"relaxations by the learned potential": 528, "constitutions ranked by DFT": 18, "forms that DFT began to relax": 19}, "B3LYP-D4_harmonic_wavenumbers_cm⁻¹": "43i 91 146 156 202 210 218 221 234 260 262 273 298 363 398 400 502 503 508 573 598 619 762 885 896 936 941 1012 1599 3712 3749 3756 3760 3765 3779 3782", "B3LYP-D4_atoms_Å": "Ir 0.000 0.000 0.000; O -0.593 1.278 -1.614; O -1.752 0.400 0.868; O 0.801 1.587 0.901; O 1.718 -0.336 -0.953; O 0.655 -1.178 1.481; O -0.833 -1.537 -0.959; H -0.919 0.768 -2.377; H -1.334 1.856 -1.358; H -1.807 -0.023 1.739; H 1.185 1.282 1.739; H 2.256 -0.928 -0.404; H -0.104 -1.475 2.006; H -0.665 -2.343 -0.444", "its_clusters_with_outer_waters": [{"hydrogen_bonds_given_to_the_outer_waters": 7, "hydrogen_bonds_taken_from_them": 9, "ωB97M-V_charge_on_them_e": -0.43, "B3LYP-D4_bonds_to_the_centre_Å": {"OH": [1.976, 1.992, 1.993, 2.026, 2.027], "H₂O": [2.116]}, "ωB97M-V_chemical_potential_less_that_with_no_outer_waters_kJ_per_mol": -31.0}, {"hydrogen_bonds_given_to_the_outer_waters": 6, "hydrogen_bonds_taken_from_them": 8, "ωB97M-V_charge_on_them_e": -0.35, "B3LYP-D4_bonds_to_the_centre_Å": {"OH": [1.983, 1.989, 2.005, 2.009, 2.027], "H₂O": [2.1]}, "ωB97M-V_chemical_potential_less_that_with_no_outer_waters_kJ_per_mol": -33.3}, {"hydrogen_bonds_given_to_the_outer_waters": 6, "hydrogen_bonds_taken_from_them": 8, "ωB97M-V_charge_on_them_e": -0.39, "B3LYP-D4_bonds_to_the_centre_Å": {"OH": [1.987, 1.987, 1.999, 2.007, 2.027], "H₂O": [2.111]}, "ωB97M-V_chemical_potential_less_that_with_no_outer_waters_kJ_per_mol": -37.1}], "the_first_cluster's_B3LYP-D4_atoms_Å": "Ir 0.000 0.000 0.000; O -0.902 1.088 -1.576; O -1.484 0.549 1.267; O 0.972 1.666 0.501; O 1.448 -0.474 -1.258; O 0.901 -1.016 1.504; O -1.069 -1.586 -0.558; H -1.120 0.444 -2.306; H -1.789 1.427 -1.255; H -1.808 -0.221 1.765; H 1.449 1.534 1.340; H 2.056 -1.113 -0.838; H 0.290 -1.721 1.801; H -0.965 -2.315 0.081; O 3.050 -2.186 0.498; H 2.248 -1.805 0.963; H 2.844 -3.124 0.373; O -2.666 4.464 -0.061; H -1.801 4.316 0.408; H -3.213 4.954 0.570; O -0.322 3.944 1.214; H -0.609 3.587 2.080; H 0.137 3.157 0.820; O -3.352 -1.643 2.200; H -3.652 -1.484 1.270; H -4.129 -1.962 2.683; O 2.530 2.774 -1.413; H 2.499 3.724 -1.229; H 1.964 2.366 -0.707; O -1.403 -0.990 -3.227; H -0.496 -1.048 -3.610; H -1.333 -1.474 -2.373; O 1.622 0.820 3.342; H 1.347 0.071 2.748; H 0.789 1.311 3.497; O -3.746 -1.147 -0.478; H -3.844 -0.183 -0.563; H -2.768 -1.296 -0.575; O 1.273 -0.865 -3.882; H 1.393 -0.722 -2.899; H 1.727 -1.700 -4.074; O -1.028 -3.049 1.928; H -1.912 -2.652 2.123; H -1.010 -3.908 2.375; O -0.888 2.172 3.311; H -1.151 1.560 2.564; H -1.589 2.093 3.975; O -3.163 1.774 -0.365; H -3.111 2.751 -0.237; H -2.655 1.375 0.396"}, {"species": "[Ir(OH)₄(H₂O)₂]⁻", "spin": "singlet", "spins_tried": ["singlet"], "coordination_number": 6, "shape": "octahedral", "opposite_each_other": ["H₂O and OH", "H₂O and OH", "OH and OH"], "bonds_to_the_centre": [{"donor": "OH", "B3LYP-D4_lengths_Å": [2.022, 2.022, 2.072, 2.072], "ωB97M-V_bond_orders": [0.53, 0.53, 0.43, 0.43]}, {"donor": "H₂O", "B3LYP-D4_lengths_Å": [2.146, 2.146], "ωB97M-V_bond_orders": [0.27, 0.27]}], "ωB97M-V_charges_e": {"Ir": 1.29, "OH, on average": -0.65, "H₂O, on average": 0.16}, "most_positive_proton": {"on": "O", "ωB97M-V_charge_e": 0.432, "B3LYP-D4_bond_length_Å": 0.974}, "ωB97M-V_levels_eV": {"highest filled": -7.736, "lowest empty": 0.775}, "ωB97M-V_dipole_D": 6.21, "ωB97M-V_SMD_solvation_energy_kJ_per_mol": -380.1, "B3LYP-D4_zero_point_energy_kJ_per_mol": 267.3, "symmetry_number": 2, "searched": {"relaxations by the learned potential": 392, "constitutions ranked by DFT": 12, "forms that DFT began to relax": 13}, "B3LYP-D4_harmonic_wavenumbers_cm⁻¹": "62 118 131 134 167 176 179 194 196 203 207 210 213 230 235 370 386 458 507 537 541 616 620 701 703 832 842 884 893 1591 1596 3673 3677 3757 3758 3766 3766 3781 3782", "B3LYP-D4_atoms_Å": "Ir 0.000 0.000 0.000; O -0.424 -1.826 0.759; O 0.435 1.918 -0.858; O 0.322 0.781 1.893; O -0.263 -0.752 -1.913; O -1.900 0.689 0.062; O 2.023 -0.715 -0.015; H -0.547 -1.673 -1.826; H -2.370 0.283 -0.682; H -0.523 1.131 2.210; H 0.903 2.481 -0.216; H -0.552 -1.710 1.712; H 1.995 -1.584 0.427; H -0.433 2.349 -0.978; H 2.304 -0.910 -0.926", "its_clusters_with_outer_waters": [{"hydrogen_bonds_given_to_the_outer_waters": 7, "hydrogen_bonds_taken_from_them": 10, "ωB97M-V_charge_on_them_e": -0.57, "B3LYP-D4_bonds_to_the_centre_Å": {"OH": [2.044, 2.046, 2.075, 2.078], "H₂O": [2.124, 2.124]}, "ωB97M-V_chemical_potential_less_that_with_no_outer_waters_kJ_per_mol": -67.0}, {"hydrogen_bonds_given_to_the_outer_waters": 6, "hydrogen_bonds_taken_from_them": 8, "ωB97M-V_charge_on_them_e": -0.51, "B3LYP-D4_bonds_to_the_centre_Å": {"OH": [2.042, 2.049, 2.07, 2.072], "H₂O": [2.113, 2.119]}, "ωB97M-V_chemical_potential_less_that_with_no_outer_waters_kJ_per_mol": -77.1}, {"hydrogen_bonds_given_to_the_outer_waters": 8, "hydrogen_bonds_taken_from_them": 8, "ωB97M-V_charge_on_them_e": -0.51, "B3LYP-D4_bonds_to_the_centre_Å": {"OH": [2.047, 2.047, 2.078, 2.078], "H₂O": [2.118, 2.121]}, "ωB97M-V_chemical_potential_less_that_with_no_outer_waters_kJ_per_mol": -72.6}], "the_first_cluster's_B3LYP-D4_atoms_Å": "Ir 0.000 0.000 0.000; O -0.639 -1.665 1.000; O 0.671 1.690 -1.097; O 0.077 1.128 1.744; O 0.017 -1.087 -1.767; O -1.944 0.536 -0.349; O 2.017 -0.531 0.401; H -0.550 -1.872 -1.657; H -2.414 -0.256 -0.649; H -0.807 1.480 1.930; H 0.979 2.393 -0.460; H -1.240 -1.400 1.720; H 2.025 -1.188 1.155; H -0.095 2.064 -1.618; H 2.387 -1.004 -0.393; O 1.540 -2.266 2.366; H 0.663 -2.203 1.880; H 1.398 -1.637 3.105; O -0.617 0.160 -3.996; H -0.364 -0.332 -3.151; H 0.227 0.403 -4.406; O 3.079 1.197 -2.455; H 3.072 0.218 -2.434; H 2.194 1.426 -2.098; O 2.539 -1.533 -2.016; H 2.784 -2.451 -2.205; H 1.521 -1.482 -2.028; O 3.884 1.580 0.282; H 3.796 1.580 -0.695; H 3.320 0.817 0.528; O 1.600 3.143 0.943; H 1.059 2.427 1.394; H 2.485 2.737 0.818; O -2.162 -0.889 3.464; H -2.493 -0.087 2.991; H -1.263 -0.644 3.779; O -1.791 -3.200 -0.790; H -1.393 -4.079 -0.723; H -1.386 -2.669 -0.036; O 0.517 -0.193 3.936; H 0.408 0.365 3.092; H 0.822 0.414 4.626; O -2.909 1.285 1.963; H -2.640 1.006 1.031; H -3.801 1.654 1.897; O -1.599 2.208 -2.398; H -1.902 1.607 -1.659; H -1.335 1.573 -3.105; O -3.819 -1.563 5.543; H -3.211 -1.291 4.811; H -3.728 -0.865 6.209"}], "run_times": ["a search by a learned potential (OrbMol-v2, with a cheap continuum), with single points by B3LYP-D4 in C-PCM water in PySCF, 3 runs (3 to 15 atoms): 18 to 196 s each on 8 vCPUs (AMD EPYC).", "relaxation of the likeliest forms by B3LYP-D4 in C-PCM water, in PySCF, 5 runs (14 to 15 atoms): 358 to 567 s each on 8 vCPUs (AMD EPYC).", "a search by a learned potential (OrbMol-v2, with a cheap continuum), with single points and forces by B3LYP-D4 in C-PCM water in PySCF, 3 runs (14 to 15 atoms): 127 to 138 s each on 8 vCPUs (AMD EPYC).", "a search by a learned potential (OrbMol-v2, with a cheap continuum and a closed-shell stand-in for the centre), with single points and forces by B3LYP-D4 in C-PCM water in PySCF, 2 runs (14 to 15 atoms): 149 to 277 s each on 8 vCPUs (AMD EPYC).", "relaxation of the likeliest forms by B3LYP-D4 in C-PCM water, in PySCF (3 atoms): 17 s on 4 vCPUs (AMD EPYC).", "vibrations by B3LYP-D4 in C-PCM water, in PySCF, 2 runs (2 to 3 atoms): 5 to 7 s each on 4 vCPUs (AMD EPYC).", "def2-TZVPD single points in PySCF, in four functionals in SMD water, and in ωB97M-V also in C-PCM and a vacuum, 6 runs (2 to 15 atoms): 5 to 412 s each on 4 vCPUs (AMD EPYC).", "vibrations by B3LYP-D4 in C-PCM water, in PySCF, 2 runs (14 to 15 atoms): 203 to 313 s each on 16 vCPUs (AMD EPYC, Intel Xeon).", "a search of outer waters by a learned potential (OrbMol-v2, with a cheap continuum), 6 runs (50 to 51 atoms): 835 to 984 s each on 32 vCPUs (AMD EPYC).", "relaxation with outer waters by B3LYP-D4 in C-PCM water, in PySCF, 12 runs (50 to 51 atoms): 452 to 1,742 s each on 16 vCPUs (AMD EPYC, Intel Xeon).", "a search of outer waters by a learned potential (OrbMol-v2, with a cheap continuum), with a closed-shell stand-in for the centre, 6 runs (50 to 51 atoms): 1,003 to 1,449 s each on 32 vCPUs (AMD EPYC, Intel Xeon).", "vibrations with outer waters by B3LYP-D4 in C-PCM water, in PySCF, 15 runs (50 to 51 atoms): 1,245 to 1,764 s each on 32 vCPUs (AMD EPYC, Intel Xeon).", "def2-TZVPD single points in PySCF, in three functionals in SMD water, 6 runs (50 to 51 atoms): 916 to 1,778 s each on 16 vCPUs (AMD EPYC, Intel Xeon).", "relaxation by B3LYP-D4 in C-PCM water, in PySCF (2 atoms): 17 s on 4 vCPUs (AMD EPYC)."]}